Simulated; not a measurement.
{"material": "amorphous Si₆₇Al₃₃ oxide", "family": "silicate glasses and oxynitrides", "design": {"base": "Si", "second": "Al", "second_percent": 33, "third": null, "third_percent": 0, "fourth": null, "fourth_percent": 0, "nitrogen": 0}, "nominal_atomic_percent": {"Al": 11.64, "O": 64.73, "Si": 23.63}, "method": "One cell of this glass, which learned potentials quenched from the melt and DFT then relaxed. One cell's values scatter about the glass's. Springs kept the hot anions from pairing. So fast a quench leaves more disorder than a real glass has, and the composition may really crystallise or unmix. VASP then calculated the cells in r²SCAN+rVV10 at one k-point, without spin. A cell counts as relaxed if no force is over 0.15 eV/Å. A learned potential proposes how the ions follow a strain or a field, and directions in which it slides are pinned. That can leave one cell's modulus a fifth too high. The moduli are Voigt's averages, an upper bound. Neighbours are counted within 1.32 times the cation's usual distance to its three nearest anions, and their means are over the cations. The mean bond length averages each kind of bond's median. The formation energy is from the elements' crystals and molecules, whose runs had their own cutoff and k-meshes, with no correction. The electrons' responses are plain r²SCAN's. The spectrum is of independent electrons on a finer mesh, with the empty bands raised by HSE06's shift. Tauc's line is fitted where α is 30,000 to 200,000 per cm, and no gap is given where it ends well below the cells' lowest transitions. The index is at 633 nm, from ε∞ in a finite field, with that spectrum's dispersion.", "check_against_measurements": {"summary": "Against measurements on dense films and bulk glasses of oxides and oxynitrides, this method's mean error, and its root-mean-square error in a change, were: density 1% low and 5% (45 cases); Young's modulus 18% low and 21% (29 cases); index 1% high and 3% (34 cases); dielectric constant κ 3% low and 37% (76 cases); Tauc gap 13% low and 23% (31 cases, and 1 with no value). Over amorphous materials of all sorts, they were 1% high and 2% for 50 bond lengths, and 1% high and 13% for 53 coordination numbers. No formation energy or thermal conductivity was compared.", "properties": {"density": {"bar": "met", "least_change_taken_as_resolved": "12%"}, "Young's modulus": {"bar": "missed, with an error in a change of 21% (23% among films), against a bar of 11% and 64% for predicting no change", "least_change_taken_as_resolved": "26%"}, "refractive index": {"bar": "missed, with an error in a change of 4.1% among films, against a bar of 3.5% and 19% for predicting no change", "least_change_taken_as_resolved": "7%"}, "dielectric constant κ": {"bar": "missed, with an error in a change of 37% (45% among films), against a bar of 15% and 90% for predicting no change", "least_change_taken_as_resolved": "45%"}, "Tauc gap": {"bar": "missed, with an error in a change of 23%, against a bar of 9% and 39% for predicting no change", "least_change_taken_as_resolved": "26%"}, "mean bond length": {"bar": "missed, with an error in a change of 2.7% among films, against a bar of 2% and 22% for predicting no change", "least_change_taken_as_resolved": "4%"}, "mean coordination number": {"bar": "missed, with an error in a change of 13% (15% among films), against a bar of 10% and 69% for predicting no change", "least_change_taken_as_resolved": "17%"}}}, "atoms_in_the_cell": {"Al": 12, "O": 66, "Si": 24}, "density_g_per_cm3": 2.254, "youngs_modulus_gpa": 76.465, "mean_coordination": 4.111, "mean_bond_length_angstrom": 1.678, "formation_energy_ev_per_atom": -3.006, "static_dielectric_constant": 4.285, "refractive_index": 1.473, "tauc_gap_ev": 6.926, "bulk_modulus_gpa": 44.575, "shear_modulus_gpa": 31.49, "electronic_dielectric_constant": 2.147, "hse06_gap_between_levels_at_gamma_ev": 5.831, "failures": [], "structure_from_the_learned_potential": {"cubic_cell_side_angstrom": 11.448, "positions_angstrom": {"Al": [[2.68, 8.152, 7.507], [6.293, 1.12, 2.262], [9.297, 2.67, 0.995], [7.308, 8.663, 10.261], [4.146, 1.412, 4.989], [0.063, 3.902, 2.052], [1.0, 8.408, 4.509], [9.843, 9.643, 9.145], [10.4, 8.911, 2.869], [1.259, 6.942, 2.185], [9.624, 5.859, 2.221], [0.307, 7.617, 9.253]], "O": [[9.678, 4.038, 2.063], [10.459, 3.403, 5.11], [2.099, 1.777, 10.898], [6.122, 9.995, 7.419], [11.373, 7.669, 11.009], [0.852, 10.852, 7.091], [5.788, 9.783, 4.876], [5.911, 7.624, 6.471], [5.727, 4.115, 6.103], [10.392, 8.216, 8.413], [0.685, 5.972, 8.9], [9.687, 7.783, 1.711], [5.698, 0.909, 5.733], [7.237, 5.523, 10.267], [6.248, 1.522, 10.651], [1.282, 10.066, 4.704], [6.187, 11.24, 1.149], [6.482, 10.328, 10.066], [11.443, 5.707, 2.272], [4.145, 0.002, 10.899], [3.777, 3.056, 4.735], [0.329, 3.465, 9.849], [10.382, 5.93, 5.958], [3.69, 5.65, 5.461], [11.214, 10.658, 9.533], [3.998, 4.214, 1.264], [0.593, 2.752, 3.196], [9.822, 1.301, 3.852], [8.533, 10.562, 8.522], [2.911, 4.87, 10.322], [6.326, 5.376, 1.261], [7.244, 5.636, 7.508], [5.278, 4.842, 3.554], [9.704, 5.039, 9.285], [8.61, 3.434, 11.081], [6.549, 0.871, 8.256], [1.443, 3.96, 0.766], [6.094, 2.809, 2.054], [0.65, 8.549, 2.605], [3.771, 9.136, 6.622], [9.561, 10.387, 2.715], [9.31, 6.039, 0.213], [4.689, 5.021, 8.323], [11.254, 3.946, 7.458], [2.33, 11.411, 9.084], [7.354, 7.974, 8.685], [8.458, 1.27, 1.671], [9.047, 8.83, 10.714], [4.192, 1.928, 9.136], [2.438, 6.385, 1.074], [4.837, 6.375, 10.655], [8.446, 7.602, 6.155], [6.763, 7.763, 0.157], [1.537, 8.901, 8.675], [10.561, 8.185, 4.561], [1.937, 6.914, 3.858], [7.38, 0.229, 3.63], [2.93, 0.442, 5.66], [6.507, 3.338, 8.585], [0.48, 1.143, 5.285], [1.216, 4.854, 5.423], [8.938, 6.312, 3.767], [1.706, 7.448, 6.148], [4.966, 0.594, 3.447], [3.249, 7.051, 8.669], [11.061, 2.37, 0.67]], "Si": [[1.439, 11.344, 5.66], [2.18, 6.118, 5.269], [6.014, 11.343, 4.553], [5.748, 0.035, 11.114], [3.181, 0.953, 9.99], [6.054, 4.56, 7.618], [2.795, 4.952, 0.489], [11.242, 4.658, 8.89], [11.169, 4.537, 5.98], [5.429, 4.264, 2.052], [9.508, 6.982, 5.113], [1.074, 10.511, 8.629], [6.985, 10.815, 8.443], [6.272, 6.26, 11.356], [0.867, 2.769, 11.161], [4.616, 4.39, 4.96], [3.895, 5.847, 9.442], [9.877, 7.651, 0.093], [5.331, 9.124, 6.322], [5.84, 2.001, 9.14], [7.295, 7.235, 7.252], [8.92, 0.362, 2.958], [8.697, 4.91, 10.518], [11.12, 2.132, 4.348]]}}, "structure_relaxed_by_dft": {"cubic_cell_side_angstrom": 11.481, "positions_angstrom": {"Al": [[2.68, 8.167, 7.515], [6.427, 1.154, 2.264], [9.313, 2.693, 1.003], [7.319, 8.693, 10.276], [4.201, 1.417, 4.953], [0.053, 3.929, 2.032], [0.966, 8.383, 4.565], [9.839, 9.646, 9.112], [10.452, 8.935, 2.866], [1.259, 6.944, 2.221], [9.636, 5.879, 2.195], [0.271, 7.62, 9.193]], "O": [[9.702, 4.055, 2.067], [10.515, 3.371, 5.122], [2.096, 1.789, 10.934], [6.008, 10.036, 7.521], [11.374, 7.648, 10.951], [0.957, 11.02, 7.151], [5.856, 9.858, 4.939], [5.935, 7.674, 6.486], [5.71, 4.144, 6.129], [10.391, 8.23, 8.36], [0.684, 5.981, 8.837], [9.758, 7.833, 1.68], [5.742, 0.952, 5.753], [7.241, 5.543, 10.298], [6.273, 1.532, 10.68], [1.243, 10.038, 4.806], [6.285, 11.289, 1.165], [6.503, 10.372, 10.112], [11.454, 5.733, 2.228], [4.18, 0.028, 11.021], [3.79, 3.057, 4.732], [0.342, 3.512, 9.889], [10.406, 5.916, 5.904], [3.681, 5.657, 5.45], [11.209, 10.664, 9.505], [4.026, 4.211, 1.256], [0.639, 2.82, 3.191], [9.955, 1.297, 3.799], [8.51, 10.549, 8.497], [2.907, 4.92, 10.368], [6.341, 5.408, 1.266], [7.235, 5.651, 7.538], [5.296, 4.844, 3.558], [9.742, 5.107, 9.371], [8.625, 3.455, 11.121], [6.574, 0.883, 8.288], [1.456, 3.978, 0.77], [6.16, 2.836, 2.04], [0.673, 8.557, 2.646], [3.755, 9.123, 6.58], [9.618, 10.415, 2.699], [9.292, 6.071, 0.242], [4.675, 5.077, 8.351], [11.142, 3.934, 7.509], [2.349, 11.339, 9.248], [7.359, 7.998, 8.7], [8.471, 1.295, 1.709], [9.067, 8.842, 10.697], [4.186, 1.878, 9.181], [2.463, 6.388, 1.138], [4.844, 6.401, 10.701], [8.459, 7.583, 6.158], [6.781, 7.797, 0.146], [1.492, 8.916, 8.631], [10.563, 8.188, 4.556], [1.831, 6.841, 3.914], [7.481, 0.244, 3.688], [3.006, 0.382, 5.568], [6.46, 3.354, 8.614], [0.57, 1.148, 5.245], [1.228, 4.806, 5.582], [8.938, 6.339, 3.732], [1.692, 7.433, 6.189], [5.079, 0.629, 3.446], [3.258, 7.119, 8.725], [11.087, 2.41, 0.671]], "Si": [[1.497, 11.37, 5.663], [2.151, 6.085, 5.33], [6.097, 11.412, 4.584], [5.793, 0.049, 11.178], [3.189, 0.922, 10.079], [6.033, 4.585, 7.646], [2.812, 4.967, 0.51], [11.251, 4.68, 8.921], [11.169, 4.514, 6.023], [5.46, 4.277, 2.049], [9.51, 6.979, 5.093], [1.08, 10.538, 8.66], [6.963, 10.846, 8.475], [6.284, 6.293, 11.392], [0.874, 2.796, 11.198], [4.62, 4.401, 4.962], [3.893, 5.895, 9.486], [9.898, 7.673, 0.061], [5.329, 9.168, 6.347], [5.835, 1.997, 9.17], [7.308, 7.249, 7.269], [8.995, 0.363, 2.971], [8.702, 4.938, 10.572], [11.225, 2.146, 4.332]]}}, "run_times": ["melt and quench on the learned potential PET-MAD-S 1.6 (with VASP's single points, to correct its pressure), 5 runs (102 atoms): 2,657 to 6,260 s each on 4 vCPUs (AMD EPYC, Intel Xeon).", "r²SCAN+rVV10 relaxation in VASP, 6 runs (102 atoms): 228 to 1,161 s each on 16 vCPUs (AMD EPYC, Intel Xeon).", "r²SCAN response to a field in VASP, 4 runs (102 atoms): 692 to 1,538 s each on 16 vCPUs (AMD EPYC, Intel Xeon).", "r²SCAN+rVV10 force constants in VASP, 4 runs (102 atoms): 444 to 593 s each on 16 vCPUs (AMD EPYC, Intel Xeon).", "r²SCAN+rVV10 elastic constants in VASP, 6 runs (102 atoms): 639 to 1,081 s each on 16 vCPUs (AMD EPYC, Intel Xeon).", "HSE06 levels in VASP, 4 runs (102 atoms): 137 to 164 s each on 16 vCPUs (AMD EPYC).", "r²SCAN optical spectrum in VASP, 4 runs (102 atoms): 389 to 730 s each on 16 vCPUs (AMD EPYC).", "r²SCAN response to a field in VASP (again, by damped steps, as the Born charges had missed their sum rule), 2 runs (102 atoms): 1,189 to 1,974 s each on 16 vCPUs (AMD EPYC, Intel Xeon).", "melt and quench on the learned potential PET-MAD-S 1.6 (102 atoms): 4,333 s on 4 vCPUs (AMD EPYC)."]}